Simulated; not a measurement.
{"stack_from_the_bottom_up": "Al(111) | about 10 Å of melt-quenched TaN | Al(111)", "subject": "The electrical resistance and the adhesion of a thin melt-quenched film between two conductors, as at the floor of a via in a chip's wiring.", "series": ["Conductors on both sides of about 10 Å of melt-quenched TaN (what changes is the conductor)", "Liners between two crystals of Al(111) (what changes is the liner, which is one sheet, a film of about 1 nm, or a few such films)"], "method": {"structure": "Plane-wave PAW r²SCAN in our DFT code, at 0 K, with a smooth cutoff centred on 510 eV and no spin–orbit coupling. The slab has 190 atoms and 83 Å², with vacuum beyond it and a dipole correction. Its crystals share one plane lattice, at which each bulk was relaxed along the normal. Each lead's outer planes keep that bulk's spacing, and the upper ones move as one block. The rest was relaxed with 12 k-points in the plane and 0.2 eV of Gaussian smearing, without spin.", "search": "The film's atoms were placed at random and heated to 5250 K between frozen leads, at a chosen density, on the learned potential PET-MAD-XS. It was cooled at once or within up to 7 ps (with every mass set to 40 u), and then briefly warmed to 700 K with the leads and its thickness free. Of 45 such quenches, PET-MAD picked the lowest that kept both leads whole and were nowhere much ordered, or else the least ordered. r²SCAN relaxed 3, which can order one further, and its lowest is given. So they're small samples of a very fast quench, chosen against order, and neither the film's lowest form nor a deposited film.", "resistance": "Landauer transmission at zero bias between two semi-infinite perfect crystals, from plane-wave PAW DFT in our DFT code, in r²SCAN, PBEsol and LAK (the meta-GGA of Lebeda, Aschebrock and Kümmel), all on one structure. The junction's potential comes from a slab of 310 atoms, with about 15 Å or more of each crystal, k-points that span 38 Å or more, a Gaussian smearing of 0.1 eV and no search for lower electronic states. Each crystal's potential comes from a bulk run of its own. The plane waves fade out smoothly around 510 eV in r²SCAN, 480 eV in PBEsol and 570 eV in LAK. The conductance per area, G, is averaged over the electrons' energies at 300 K, with the atoms at rest, and is summed over 74 inequivalent k-points in r²SCAN, on a fixed mesh of 12×12. With G₁ and G₂ the perfect crystals' ballistic conductances, the specific resistance is 1/G − (1/G₁ + 1/G₂)/2, a formula that takes the arriving electrons' directions to be randomised. 1 fΩ m² is 10⁻¹⁵ Ω m².", "adhesion": "The stack is parted at the weakest rigid cut that was found, which may run through the film, along one of its faces or just inside a lead. The rigid work of separation leaves each half's atoms as they were. The potentials ranked 96 partings, and r²SCAN their best 2. The relaxed work is the same cut's, and is lowered by any energy that the quenched film frees by rearranging, so that cut or another may relax to much less. The whole film is also parted rigidly from each lead, which strips off any of its light atoms that have bonded to that lead, and can leave one with no neighbour. Each half keeps the stack's plane lattice, and for the relaxed work was shaken and relaxed by r²SCAN, with no search for reconstructions. The energies are single points with 22 k-points and 0.15 eV of smearing, extrapolated to none, each with a search for lower electronic states, which tries other magnetic orders in r²SCAN only. PBEsol and RPBE use r²SCAN's structures, scaled evenly to their own mean volume of the two leads."}, "checks_and_errors": {"resistance": "This method missed its lab check. On sharp joins of 27 pairs of elemental metals, the main method differed from the resistances measured in cold, mostly sputtered multilayers by a factor of 1.8 on average, with 16 too high, and several off by over threefold. A magnet counted by a quarter of the sum of its two spins' resistances. Without the 4 pairs that mix most in those samples the mean factor was 1.6. Where two pairs' measurements differ by over 75%, it ordered them rightly 83% of the time. Through a layer of h-BN it was many orders of magnitude under the one measurement, whose transferred sheet may not have been in clean contact. We found no usable measurement for a conducting liner, a residue or a compound's join. As a second code, SIESTA with TBtrans repeated 88 of our smaller junctions in PBEsol, on the same structures and by the same formula. Of those, 53 had a liner or residue, and 81 were drawn at random. It gave no result on 2 more. It hadn't finished 2 more. Our DFT code's whole resistance differed from SIESTA's by a median 1.9%, and by at most 17%.", "adhesion": "Works of adhesion missed our lab check, on 12 similar pairs, nearly all with Cu. Clean cells at 0 K differed from the measurements, most of which were made hot, by 99% of their size on average (10 too high).", "our_tests_of_these_stacks": "In 12 stacks without a quenched film, longer leads with refined k-points moved the resistance by under 4%, but by 9% through graphene, and in eight denser k-points moved the work by under 1%. The other samples show how much the arrangement matters. No wider repeat or slower quench was tried.", "limits": "Each sample is one small periodic patch, whose atoms are at rest. Semilocal functionals can make an oxide or a nitride conduct too well."}, "layers_in_r²SCAN": {"lower Al": {"crystal": "fcc", "surface_cells": 12, "principal_strains_in_the_plane_percent": [0.0, 0.0], "strain_along_the_normal_percent": 0.0}, "TaN": {"atoms": {"Ta": 35, "N": 35}, "atoms_per_nm2": 84.4, "range_of_their_heights_A": 10.7}, "upper Al": {"crystal": "fcc", "surface_cells": 12, "principal_strains_in_the_plane_percent": [0.0, 0.0], "strain_along_the_normal_percent": 0.0, "least_angle_between_its_closest_rows_and_those_of_the_crystal_below_deg": 0, "orientation": "the lower lead's, turned by 180° about the normal"}}, "resistance": {"by_method": {"r²SCAN": {"specific_resistance_fOhm_m2": 3.97, "conductance_per_fOhm_m2": 0.2133, "perfect_crystal's_ballistic_conductance_per_fOhm_m2": 1.4, "percent_of_channels_reflected": 84.8, "change_in_the_resistance_on_every_other_k_point_percent": -0.5}, "PBEsol": {"specific_resistance_fOhm_m2": 3.62, "conductance_per_fOhm_m2": 0.233, "perfect_crystal's_ballistic_conductance_per_fOhm_m2": 1.48, "percent_of_channels_reflected": 84.3, "change_in_the_resistance_on_every_other_k_point_percent": 0.0}, "LAK": {"specific_resistance_fOhm_m2": 4.18, "conductance_per_fOhm_m2": 0.2037, "perfect_crystal's_ballistic_conductance_per_fOhm_m2": 1.37, "percent_of_channels_reflected": 85.2, "change_in_the_resistance_on_every_other_k_point_percent": -0.5}}, "range_across_methods_as_percent_of_their_mean": 14.4, "what_it_adds_to_a_via_of_10_by_10_nm_in_r²SCAN_ohm": 39.7}, "adhesion": {"the weakest cut": {"rigid_work_of_separation_J_m2": {"r²SCAN": 1.73, "PBEsol": 1.84, "RPBE": 1.43}, "relaxed_work_of_separation_J_m2": {"r²SCAN": 1.48, "PBEsol": 1.64, "RPBE": 1.21}, "where": "The cut leaves the film whole, and tears 12 Al from the upper lead (whose planes have 12).", "work_functions_of_the_relaxed_faces_in_r²SCAN_eV": {"lower half": 4.27, "upper half": 4.07}}, "lower Al | TaN": {"rigid_work_of_parting_the_whole_film_from_that_lead_J_m2": {"r²SCAN": 4.21, "PBEsol": 4.33, "RPBE": 3.56}}, "TaN | upper Al": {"rigid_work_of_parting_the_whole_film_from_that_lead_J_m2": {"r²SCAN": 5.46, "PBEsol": 5.62, "RPBE": 4.64}}}, "other_samples": [{"r²SCAN_energy_over_the_given_form_J_m2": 0.321, "r²SCAN_specific_resistance_fOhm_m2": 3.45, "r²SCAN_rigid_work_of_separation_J_m2": 1.89, "r²SCAN_relaxed_work_of_separation_J_m2": 1.76, "notes": ["The film is disordered, apart from any layering.", "The cut leaves the film whole, and tears 12 Al from the lower lead (whose planes have 12).", "As the halves relaxed, none of the film's 70 atoms moved by over 0.5 Å, and the furthest went 0.2 Å."]}, {"r²SCAN_energy_over_the_given_form_J_m2": 0.691, "r²SCAN_specific_resistance_fOhm_m2": 3.97, "r²SCAN_rigid_work_of_separation_J_m2": 1.71, "r²SCAN_relaxed_work_of_separation_J_m2": 1.67, "notes": ["The film is disordered, apart from any layering.", "The cut leaves the film whole, and tears 24 Al from the upper lead (whose planes have 12).", "As the halves relaxed, none of the film's 70 atoms moved by over 0.5 Å, and the furthest went 0.4 Å."]}], "with_copper_for_comparison": {"Cu(111) | about 10 Å of melt-quenched TaN | Cu(111)": {"specific_resistance_fOhm_m2": {"r²SCAN": 3.24, "PBEsol": 3.06, "LAK": 3.36}, "rigid_work_of_separation_J_m2": {"r²SCAN": 2.69, "PBEsol": 2.88, "RPBE": 2.06}, "notes": ["The cut parts the whole film cleanly from the upper lead."]}}, "bonds_and_charges_in_r²SCAN": {"TaN": {"its_atoms": {"Ta": {"atoms": 35}, "N": {"atoms": 35}}, "their_neighbours": {"N-N": {"shortest_A": 2.49}, "N-Al": {"shortest_A": 1.84, "within_2.3_A": {"for_each_atom": 0.5, "mean_A": 1.95}}, "N-Ta": {"shortest_A": 1.97, "within_2.59_A": {"for_each_atom": 4.3, "mean_A": 2.17}}, "Ta-N": {"shortest_A": 1.97, "within_2.59_A": {"for_each_atom": 4.3, "mean_A": 2.17}}, "Ta-Al": {"shortest_A": 2.65, "within_3.19_A": {"for_each_atom": 1.2, "mean_A": 2.86}}, "Ta-Ta": {"shortest_A": 2.7, "within_3.48_A": {"for_each_atom": 7.8, "mean_A": 3.08}}}, "the_leads'_atoms_within_its_range_of_heights": {"Al": {"atoms": 2}}, "the_leads'_atoms_that_it_touches_beyond_that_range": {"Al": {"atoms": 22}}}, "the leads' deeper relaxed planes": {"lower Al": {"Al": {"atoms": 24}}, "upper Al": {"Al": {"atoms": 24}}}}, "notes": ["The film is partly ordered: in its most ordered slice of 16 heavy atoms, the strongest Bragg peak off the normal has 0.88 of a lattice's amplitude, against 0.70 for random places.", "Of its 35 N atoms, the lower lead bonds to 3 and the upper to 5.", "As the halves relaxed, none of the film's 70 atoms moved by over 0.5 Å, and the furthest went 0.3 Å.", "On parting, 2 Al of the leads moved by over 1 Å (up to 1.3), and the relaxed work includes whatever that rebuilding gains."], "structure": {"about": "The relaxed slab. Its first 24 atoms and its next 24 are perfect crystal, which the lower and the upper lead continue.", "cell_A": [[9.7849, 0.0, 0.0], [-4.8924, 8.4739, 0.0], [0.0, 0.0, 45.0]], "atoms_A": [["Al", -3.262, 5.649, 8.806], ["Al", 1.631, 0.0, 8.806], ["Al", 1.631, 2.825, 8.806], ["Al", 1.631, 5.649, 8.806], ["Al", 6.523, 0.0, 8.806], ["Al", 6.523, 2.825, 8.806], ["Al", -0.815, 4.237, 8.806], ["Al", -0.815, 7.062, 8.806], ["Al", 4.077, 1.412, 8.806], ["Al", 4.077, 4.237, 8.806], ["Al", 4.077, 7.062, 8.806], ["Al", -0.815, 1.412, 8.806], ["Al", -4.077, 7.062, 6.5], ["Al", 0.815, 1.412, 6.5], ["Al", 0.815, 4.237, 6.5], ["Al", 0.815, 7.062, 6.5], ["Al", 5.708, 1.412, 6.5], ["Al", 5.708, 4.237, 6.5], ["Al", -1.631, 5.649, 6.5], ["Al", 3.262, 0.0, 6.5], ["Al", 3.262, 2.825, 6.5], ["Al", 3.262, 5.649, 6.5], ["Al", 8.154, 0.0, 6.5], ["Al", -1.631, 2.825, 6.5], ["Al", -2.031, 4.921, 35.26], ["Al", 7.754, 2.096, 35.26], ["Al", 2.862, 7.745, 35.26], ["Al", 2.862, 4.921, 35.26], ["Al", 2.862, 2.096, 35.26], ["Al", -2.031, 7.745, 35.26], ["Al", 5.308, 6.333, 35.26], ["Al", 5.308, 3.508, 35.26], ["Al", 5.308, 0.684, 35.26], ["Al", 0.416, 6.333, 35.26], ["Al", 0.416, 3.508, 35.26], ["Al", 0.416, 0.684, 35.26], ["Al", -2.846, 6.333, 37.566], ["Al", 6.939, 3.508, 37.566], ["Al", 6.939, 0.684, 37.566], ["Al", 2.046, 6.333, 37.566], ["Al", 2.046, 3.508, 37.566], ["Al", 2.046, 0.684, 37.566], ["Al", 4.493, 7.745, 37.566], ["Al", 4.493, 4.921, 37.566], ["Al", 4.493, 2.096, 37.566], ["Al", -0.4, 7.745, 37.566], ["Al", -0.4, 4.921, 37.566], ["Al", -0.4, 2.096, 37.566], ["Al", 8.898, 1.516, 15.726], ["Al", -0.681, 4.423, 16.014], ["Al", -0.891, 7.215, 15.928], ["Al", 4.121, 1.535, 15.691], ["Al", 4.113, 4.219, 15.648], ["Al", 4.216, 6.939, 15.892], ["Al", 1.69, 0.035, 15.708], ["Al", 1.581, 2.785, 15.797], ["Al", 1.782, 5.524, 15.709], ["Al", 1.629, 8.457, 15.846], ["Al", 6.562, 2.985, 15.94], ["Al", -3.165, 5.708, 15.717], ["Al", -1.658, 2.856, 13.5], ["Al", -1.578, 5.644, 13.526], ["Al", 3.287, 0.007, 13.459], ["Al", 3.247, 2.822, 13.412], ["Al", 3.284, 5.662, 13.433], ["Al", 8.171, 0.003, 13.561], ["Al", 0.812, 1.419, 13.381], ["Al", 0.788, 4.215, 13.499], ["Al", 0.821, 7.088, 13.5], ["Al", 5.722, 1.433, 13.392], ["Al", 5.74, 4.231, 13.399], ["Al", -4.07, 7.066, 13.465], ["Al", -2.422, 4.251, 11.119], ["Al", -2.427, 7.063, 11.141], ["Al", 2.455, 1.412, 11.111], ["Al", 2.449, 4.248, 11.124], ["Al", 2.452, 7.079, 11.137], ["Al", 7.365, 1.42, 11.142], ["Al", 0.002, 2.841, 11.121], ["Al", 0.015, 5.656, 11.133], ["Al", 4.906, 0.002, 11.134], ["Al", 4.896, 2.829, 11.118], ["Al", 4.914, 5.656, 11.117], ["Al", 4.883, 8.461, 11.129], ["Al", 0.602, 0.73, 28.23], ["Al", 5.545, 6.442, 28.018], ["Al", 5.296, 3.668, 27.938], ["Al", 5.054, 0.407, 27.104], ["Al", 0.613, 5.799, 27.035], ["Al", 0.378, 3.404, 28.236], ["Al", 7.596, 2.342, 28.08], ["Al", 3.096, 7.715, 27.694], ["Al", 2.889, 4.862, 28.655], ["Al", 2.953, 2.177, 28.536], ["Al", -1.938, 7.862, 28.436], ["Al", -1.827, 5.185, 28.161], ["Al", -0.437, 2.059, 30.501], ["Al", 4.435, 7.69, 30.39], ["Al", 4.576, 4.925, 30.661], ["Al", 4.542, 2.107, 30.733], ["Al", -0.344, 7.787, 30.618], ["Al", -0.37, 4.948, 30.509], ["Al", 6.925, 3.525, 30.394], ["Al", 6.944, 0.681, 30.653], ["Al", 2.023, 6.359, 30.73], ["Al", 1.991, 3.492, 30.752], ["Al", 2.024, 0.679, 30.656], ["Al", -2.828, 6.344, 30.562], ["Al", -1.218, 3.522, 32.871], ["Al", 8.593, 0.678, 32.902], ["Al", 3.711, 6.353, 32.923], ["Al", 3.691, 3.522, 32.968], ["Al", 3.682, 0.683, 32.944], ["Al", -1.209, 6.332, 32.913], ["Al", 6.153, 4.923, 32.956], ["Al", 6.168, 2.133, 32.961], ["Al", 1.236, 7.758, 33.006], ["Al", 1.209, 4.919, 32.972], ["Al", 1.211, 2.084, 32.972], ["Al", -3.669, 7.744, 32.922], ["Ta", 2.325, 5.463, 20.482], ["Ta", 0.117, 5.521, 22.973], ["Ta", -1.437, 3.46, 21.871], ["N", 2.438, 5.981, 27.27], ["N", 2.13, 1.903, 19.141], ["Ta", 3.696, 0.907, 23.393], ["N", 5.728, 1.398, 16.847], ["Ta", -1.499, 6.256, 20.628], ["Ta", 0.669, 6.236, 18.004], ["N", 4.726, 2.907, 18.869], ["N", 5.698, 0.995, 24.65], ["Ta", -4.607, 8.09, 25.697], ["N", 6.721, 3.182, 26.35], ["N", 4.98, 0.764, 21.763], ["N", 0.529, 6.44, 21.276], ["N", -2.968, 5.361, 19.461], ["Ta", -2.788, 7.138, 18.096], ["Ta", 6.669, 1.408, 22.767], ["N", 2.599, 2.056, 21.793], ["N", 6.867, 0.699, 27.496], ["Ta", 1.979, 0.404, 20.788], ["N", 2.145, 0.122, 24.818], ["Ta", 2.765, 3.623, 18.167], ["N", 0.089, 5.484, 25.195], ["N", 4.549, 2.882, 23.256], ["N", -0.835, 7.366, 23.794], ["Ta", 5.129, 6.209, 20.412], ["Ta", -1.521, 6.999, 25.816], ["Ta", 4.534, 2.628, 20.905], ["N", 0.584, 3.524, 22.758], ["Ta", 2.636, 3.824, 23.029], ["Ta", 3.625, 7.527, 23.125], ["N", -1.43, 7.974, 19.601], ["N", 0.022, 1.85, 25.538], ["Ta", 7.658, 1.311, 25.442], ["Ta", 0.066, 1.697, 23.467], ["N", 0.983, 4.539, 19.082], ["Ta", -0.999, 3.847, 25.819], ["N", 3.106, 7.725, 25.36], ["N", 4.196, 2.146, 27.082], ["Ta", 5.747, 4.586, 22.804], ["Ta", 1.128, 7.387, 24.645], ["Ta", 4.072, 0.951, 18.345], ["N", 8.407, 0.999, 17.537], ["N", -2.012, 5.352, 22.475], ["Ta", 0.692, 1.145, 17.917], ["Ta", 6.824, 1.815, 18.59], ["Ta", 5.48, 4.692, 18.015], ["Ta", -2.932, 7.104, 23.189], ["Ta", 1.119, 8.149, 20.37], ["N", 0.487, 0.022, 22.296], ["Ta", 3.402, 7.553, 18.556], ["Ta", 4.817, 2.882, 25.235], ["N", 2.286, 5.893, 23.573], ["N", 7.993, 2.766, 23.915], ["N", 3.224, 7.287, 20.977], ["Ta", -1.298, 4.275, 18.781], ["Ta", 3.383, 5.621, 25.403], ["Ta", 2.153, 1.888, 25.84], ["N", -1.118, 2.578, 19.867], ["Ta", 6.179, 5.212, 25.691], ["Ta", 1.036, 3.087, 20.629], ["N", 6.392, 3.11, 21.408], ["N", 2.779, 3.726, 25.258], ["Ta", 8.865, 0.788, 20.817], ["N", 3.727, 5.469, 18.89], ["N", -4.405, 8.069, 19.411], ["N", 5.095, 6.395, 24.242], ["N", 4.007, 4.667, 21.554], ["N", 2.416, 7.016, 16.801]]}, "run_times": ["r²SCAN relaxation of a bulk crystal, in our DFT code (1 atoms): 4 s on 8 vCPUs (AMD EPYC).", "r²SCAN relaxation of the bulk crystals on their common plane lattice, in our DFT code (1 atoms): 9 s on 16 vCPUs (AMD EPYC).", "melting and quenching of the film with the learned potentials PET-MAD-XS and PET-MAD (190 atoms): 1,400 s on 16 vCPUs (AMD EPYC).", "r²SCAN relaxation of the stack, in our DFT code, 3 runs (190 atoms): 60 to 70 s each on one H100.", "r²SCAN single point, in our DFT code, 13 runs (130 to 190 atoms): 74 to 232 s each on one H100.", "search for the weakest rigid cut with the learned potentials PET-MAD-XS and PET-MAD, 3 runs (190 atoms): 174 to 221 s each on 16 vCPUs (AMD EPYC).", "r²SCAN single point, in our DFT code, 12 runs (36 to 60 atoms): 119 to 541 s each on 16 vCPUs (AMD EPYC, AMD EPYC 9755, Intel Xeon, Intel Xeon 6975P-C).", "r²SCAN relaxation of one of the parted halves, in our DFT code, 3 runs (142 to 154 atoms): 28 to 36 s each on one H100.", "r²SCAN single point, in our DFT code, 2 runs (142 atoms): 1,578 to 3,065 s each on 32 vCPUs (AMD EPYC 9755, Intel Xeon).", "PBEsol relaxation of a bulk crystal, in our DFT code (1 atoms): 5 s on 8 vCPUs (AMD EPYC).", "PBEsol single point, in our DFT code, 2 runs (142 atoms): 694 to 1,200 s each on 32 vCPUs (AMD EPYC 9755, Intel Xeon).", "RPBE relaxation of a bulk crystal, in our DFT code (1 atoms): 5 s on 8 vCPUs (AMD EPYC).", "RPBE single point, in our DFT code, 2 runs (142 atoms): 579 to 1,469 s each on 32 vCPUs (AMD EPYC, Intel Xeon).", "r²SCAN relaxation of one of the parted halves, in our DFT code, 3 runs (36 to 48 atoms): 40 to 48 s each on 16 vCPUs (Intel Xeon, Intel Xeon 6975P-C).", "PBEsol single point, in our DFT code, 4 runs (48 to 60 atoms): 72 to 483 s each on 16 vCPUs (AMD EPYC, Intel Xeon).", "RPBE single point, in our DFT code, 4 runs (48 to 60 atoms): 112 to 258 s each on 16 vCPUs (AMD EPYC, AMD EPYC 9755, Intel Xeon 6975P-C).", "PBEsol single point, in our DFT code, 3 runs (130 to 190 atoms): 31 to 48 s each on one H100.", "RPBE single point, in our DFT code, 3 runs (130 to 190 atoms): 37 to 56 s each on one H100.", "r²SCAN transmission in our DFT code, 3 runs (310 atoms): 110 to 122 s each on one H100.", "PBEsol transmission in our DFT code (310 atoms): 107 s on one H100.", "LAK transmission in our DFT code (310 atoms): 144 s on one H100."]}